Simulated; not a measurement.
{"formula": "RbDyO2", "space_group": "R-3m", "property": "effective masses", "method": {"name": "r²SCAN without spin–orbit coupling or phonons, as the bare bands' conductivity masses, averaged over each edge's carriers at 300 K", "program": "Our DFT code and BoltzTraP2 26.3.1", "known_error": "We have no test with 4f electrons in the core, and in our tests against HSE06 with spin–orbit coupling, r²SCAN's mean masses were 8% off for the electrons of 12 semiconductors and 13% off for the holes of nine, which were mostly too light."}, "notes": ["A carrier's mass is the harmonic mean over directions.", "The distance to the next band is the least at one k-point, among the states within 0.1 eV of the edge.", "Real 4f levels, which are left out, can lie within the gap, and then take the place of a band edge.", "Coordinates of k are in the reciprocal axes of the conventional cell.", "The remaining notes are on the crystal's structure and ground state.", "Dy is calculated as trivalent, with its 4f electrons held in the core, so their moment and levels are left out. Its PAW file is pslibrary's, regenerated with an added f projector that was set by agreement with VASP.", "The gap in r²SCAN is usually too narrow, but the 4f levels that are left out, above all Pr's and Tb's, can really lie inside a wide gap, and make the real one narrower still."], "values": {"electron_mass_mₑ": 0.58, "electron_masses_by_direction_mₑ": {"in the ab plane": 0.56, "along c": 0.64}, "electron_density_of_states_mass_mₑ": 1.3, "effective_density_of_conduction_states_at_300_K_per_cm3": 3.7e+19, "conduction_bottom_at": "zone-boundary point k = (0, 0.5, 1)", "distance_to_the_next_conduction_band_eV": 2.53, "hole_mass_mₑ": 2.1, "hole_masses_by_direction_mₑ": {"in the ab plane": 1.8, "along c": 3.5}, "hole_density_of_states_mass_mₑ": 6.7, "effective_density_of_valence_states_at_300_K_per_cm3": 4.4e+20, "valence_top_at": "Γ", "distance_to_the_next_valence_band_eV": 0.0}, "structure": {"cell": {"a": 3.478, "c": 19.527}, "sites": [["Rb", "3a", 0, 0, 0], ["Dy", "3b", 0, 0, 0.5], ["O", "6c", 0, 0, 0.2253]], "relaxed_in": "r²SCAN", "starting_structure": "a measured one from the Crystallography Open Database"}, "ground_state": {"method": "r²SCAN", "program": "our DFT code", "energy_above_hull_meV_per_atom": 0, "magnetic_order_without_4f_moments": "none"}, "notes_on_the_results": {"notes": ["Two bands meet at the valence top."]}, "run_times": {"this_property": ["Our DFT code, r²SCAN single point with band energies, 5 runs (4 atoms, 196 k-points): from 7 s (bands at 98 k-points) to 11 s (bands at 320 k-points) on 4 vCPUs (AMD EPYC), summing to 45 s.", "BoltzTraP2, band interpolation and Boltzmann transport (4 atoms, 4 bands, 610 irreducible k-points): 10 s on 4 vCPUs (Intel Xeon).", "Together these used 3.7 vCPU-minutes."]}}